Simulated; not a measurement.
{"formula": "Ta5Nb4Rh", "space_group": "P4/mmm", "property": "relaxed structure and formation energy", "method": {"name": "r²SCAN", "program": "dft", "known_error": "On alloys and other crystals with few anions or none in our tests, it missed measured formation enthalpies by 0.05 eV per atom and volumes by 1.5% on average. Its competing phases and elements may have used any of our builds. Put on one zero, their energies agreed within 0.13 meV per atom in nine of ten, but about one magnetic run in fifty ended in another state."}, "notes": ["A learned potential took the relaxation's first steps, and DFT finished it. No distortion of lower symmetry was looked for, except any that an order of spins or orbitals brings, so the crystal may be unstable against one.", "The values with spin–orbit coupling rest on a further run, with no atom moved. All the others leave it out.", "The hull is built from a list of measured and predicted phases of these elements, in the same method. Most of those were relaxed by a learned potential and then loosely by DFT, which in a few left the potential's cell as it was.", "In our tests the cohesive energies of 22 transition metals missed by 0.4 eV per atom on average, and a compound carries its elements' errors in proportion.", "The states at the Fermi level are averaged over about 0.1 eV.", "A label such as Ta1 counts that element's sites, in the structure's order.", "The formation energy is relative to bcc Ta, bcc Nb and fcc Rh.", "Our list of phases has no other structure of this formula, so none was compared."], "values": {"formation_energy_eV_per_atom": -0.114, "energy_above_hull_meV_per_atom": 54, "cohesive_energy_eV_per_atom": 7.21, "band_gap_eV": 0.0, "states_at_fermi_level_per_eV_per_atom": 1.09, "unenhanced_sommerfeld_coefficient_mJ_per_K2_per_mol_of_atoms": 2.56, "density_g_per_cm3": 13.04, "volume_Å3_per_atom": 17.56, "magnetic_order": "none", "formation_energy_with_spin_orbit_eV_per_atom": -0.116, "band_gap_with_spin_orbit_eV": 0.0, "states_at_fermi_level_with_spin_orbit_per_eV_per_atom": 1.12, "dimensions_of_bonding": 3, "is_polar": false, "nearest_neighbours_Å": {"Ta–Rh": 2.79, "Ta–Nb": 2.83}, "neighbours": {"Ta1": "8 Nb at 2.85 Å and 6 Ta (4 at 3.28 and 2 at 3.37 Å)", "Ta2": "8 Nb (4 at 2.83 and 4 at 2.88 Å) and 6 Ta (1 at 3.26, 4 at 3.28 and 1 at 3.37 Å)", "Ta3": "4 Rh at 2.79 Å, 4 Nb at 2.83 Å and 6 Ta (1 at 3.12, 1 at 3.26 and 4 at 3.28 Å)", "Nb1": "8 Ta (4 at 2.85 and 4 at 2.88 Å) and 6 Nb (4 at 3.28 and 2 at 3.33 Å)", "Nb2": "8 Ta at 2.83 Å, 1 Rh at 3.19 Å and 5 Nb (4 at 3.28 and 1 at 3.33 Å)", "Rh": "8 Ta at 2.79 Å, 2 Nb at 3.19 Å and 4 Rh at 3.28 Å"}, "lowest_mixture_of_other_formulas": [{"formula": "Ta4Nb4Rh", "space_group": "I4/mmm", "share_of_atoms": 0.9, "formation_energy_eV_per_atom": -0.186, "structure_is_from": "Alexandria"}, {"formula": "Ta", "space_group": "P-42_1m", "share_of_atoms": 0.1, "formation_energy_eV_per_atom": -0.01, "lies_below_the_elements_reference": true, "structure_is_from": "the Materials Project"}], "energy_above_that_mixture_meV_per_atom": 54}, "structure": {"cell": {"a": 3.275, "c": 16.37}, "sites": [["Ta", "1a", 0, 0, 0], ["Ta", "2g", 0, 0, 0.2057], ["Ta", "2g", 0, 0, 0.4046], ["Nb", "2h", 0.5, 0.5, 0.1016], ["Nb", "2h", 0.5, 0.5, 0.3051], ["Rh", "1d", 0.5, 0.5, 0.5]], "relaxed_in": "r²SCAN", "before_relaxation": {"source": "a calculated one from the Alexandria database", "space_group": "P4/mmm", "cell": {"a": 3.293, "c": 16.439}, "sites": [["Ta", "1a", 0, 0, 0], ["Ta", "2g", 0, 0, 0.2054], ["Ta", "2g", 0, 0, 0.4042], ["Nb", "2h", 0.5, 0.5, 0.1012], ["Nb", "2h", 0.5, 0.5, 0.3046], ["Rh", "1d", 0.5, 0.5, 0.5]]}}, "notes_on_the_results": {"notes": ["No lower state came from starting with parallel or opposed spins."]}, "run_times": {"relaxation_and_ground_state": ["The learned potential PET-MAD, first guess at the structure, which DFT may not use (10 atoms): 10 s on 4 vCPUs (AMD EPYC).", "r²SCAN single point, 16 runs (10 atoms): from 12 s (50 k-points, spin-polarised) to 27 s (256 k-points, spin-polarised, light settings) on 4 vCPUs (AMD EPYC), summing to 4.9 min.", "r²SCAN single point, 4 runs (20 atoms, 128 k-points, spin-polarised, light settings): 11 to 18 s each on 16 vCPUs (AMD EPYC), summing to 60 s.", "r²SCAN relaxation, 2 runs (10 atoms): 10 s (256 k-points, 5 steps) and 12 s (484 k-points, 4 steps) on 16 vCPUs (AMD EPYC).", "r²SCAN single point with band energies (10 atoms, 288 k-points, bands at 141 k-points): 10 s on 16 vCPUs (AMD EPYC).", "r²SCAN single point with density of states (10 atoms, 98 k-points, 784-point k-mesh for the density of states): 19 s on 4 vCPUs (AMD EPYC).", "r²SCAN+SOC single point with density of states (10 atoms, 98 k-points, 784-point k-mesh for the density of states): 19 s on 16 vCPUs (AMD EPYC).", "Together these used 51 vCPU-minutes."]}}